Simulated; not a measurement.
{"formula": "C8H8N2O2S4Zn", "space_group": "P-1", "property": "spin–orbit splittings at the band edges", "method": {"name": "r²SCAN with spin–orbit coupling", "program": "dft", "known_error": "In our tests on 11 semiconductors with no atom heavier than tellurium, r²SCAN's split-off energies were typically 5% under the measured ones (in Carrier and Wei, arXiv:cond-mat/0403409), while its gaps are usually too narrow, and its spin splittings have had only one test against measurement (Sakano et al., arXiv:1205.3005)."}, "notes": ["The bands, and so the gap, were made self-consistent with spin–orbit coupling, with no atom moved.", "The crystal has an inversion, which with time reversal keeps every level twofold, so no band's spins are split.", "Coordinates of k are in the reciprocal axes of the conventional cell.", "The remaining notes are on the crystal's structure and ground state.", "In a crystal of molecules, the gap in r²SCAN+rVV10 was typically 35 to 45% narrower than by G₀W₀ in our tests."], "values": {"r²SCAN_gap_without_the_coupling_eV": 3.08, "r²SCAN_gap_with_the_coupling_eV": 3.08, "valence_top_at": "near k = (0.4, 0.29, −0.58)", "conduction_bottom_at": "Γ", "valence_spin_splitting_meV": 0, "valence_spin_splitting_coefficient_α_eV_Å": 0, "conduction_spin_splitting_meV": 0, "conduction_spin_splitting_coefficient_α_eV_Å": 0}, "structure": {"cell": {"a": 7.475, "b": 7.546, "c": 11.647, "alpha": 103.56, "beta": 96.14, "gamma": 107.02}, "sites": [["N", "2i", 0.1174, 0.2689, 0.0161], ["N", "2i", 0.238, 0.465, 0.4829], ["H", "2i", 0.0096, 0.9785, 0.7386], ["H", "2i", 0.0565, 0.1551, 0.5706], ["H", "2i", 0.2435, 0.1101, 0.5005], ["H", "2i", 0.2751, 0.1776, 0.6598], ["H", "2i", 0.383, 0.0902, 0.8341], ["H", "2i", 0.4282, 0.149, 0.9937], ["H", "2i", 0.4626, 0.5548, 0.7619], ["H", "2i", 0.4581, 0.335, 0.9233], ["Zn", "2i", 0.1185, 0.4637, 0.2492], ["C", "2i", 0.0147, 0.0705, 0.826], ["C", "2i", 0.0689, 0.7506, 0.9932], ["C", "2i", 0.1685, 0.1709, 0.9149], ["C", "2i", 0.2112, 0.1999, 0.5782], ["C", "2i", 0.2863, 0.4058, 0.5829], ["C", "2i", 0.3128, 0.6554, 0.4949], ["C", "2i", 0.3706, 0.187, 0.9161], ["C", "2i", 0.4011, 0.5571, 0.6743], ["O", "2i", 0.129, 0.339, 0.382], ["O", "2i", 0.2455, 0.3736, 0.1153], ["S", "2i", 0.1661, 0.648, 0.8808], ["S", "2i", 0.1905, 0.8988, 0.132], ["S", "2i", 0.2827, 0.7577, 0.3816], ["S", "2i", 0.4467, 0.7708, 0.6364]], "relaxed_in": "r²SCAN+rVV10", "starting_structure": "a measured one from the Crystallography Open Database"}, "ground_state": {"method": "r²SCAN+rVV10", "program": "dft", "energy_above_hull_meV_per_atom": 345, "magnetic_order": "none"}, "notes_on_the_results": {"notes": ["Without the coupling, neither edge is a threefold level that lies clear of the other bands, so no split-off energy is given."]}, "run_times": {"this_property": ["r²SCAN single point, 2 runs (50 atoms): 9 s (18 k-points) and 17 s (75 k-points) on 16 vCPUs.", "r²SCAN single point with band energies, 3 runs (50 atoms, 18 k-points): from 14 s (bands at 81 k-points) to 27 s (bands at 30 k-points) on 16 vCPUs, summing to 66 s.", "r²SCAN+SOC single point with band energies (50 atoms, 18 k-points, with a search for the band edges over many further k-points): 42 s on 16 vCPUs (Intel Xeon).", "Together these used 36 vCPU-minutes."]}}